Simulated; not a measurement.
{"formula": "MgCdTe2", "space_group": "P3m1", "property": "Pockels effect", "method": {"name": "r²SCAN perturbation theory for χ⁽²⁾, the Raman tensors and the Born charges, and r²SCAN+rVV10 finite displacements for the vibrations at Γ, in a clamped cell at 0 K and at low optical frequency", "program": "The DFT code, with our own scripts for combining those by Veithen, Gonze and Ghosez's formula", "known_error": "The error of these figures isn't known, since our tests against measurement counted no such run."}, "notes": ["A direction in square brackets is a lattice vector's.", "The values leave out spin–orbit coupling.", "The remaining notes are on the crystal's structure and ground state.", "The gap in r²SCAN+rVV10 is typically 20 to 30% too narrow, by our tests.", "With spin–orbit coupling a gap in r²SCAN+rVV10 is usually too narrow, so it needn't be nearer the real one than the gap without."], "caution": "The crystal's structure or ground state is in some doubt; see the notes after the results.", "values": {"largest_r_pm_per_V": null, "largest_n3r_pm_per_V": null, "largest_n3r_over_the_permittivity_along_the_field_pm_per_V": null}, "structure": {"cell": {"a": 4.405, "c": 7.344}, "sites": [["Mg", "1a", 0, 0, 0], ["Cd", "1b", "1/3", "2/3", 0.4666], ["Te", "1b", "1/3", "2/3", 0.841], ["Te", "1c", "2/3", "1/3", 0.2866]], "relaxed_in": "r²SCAN+rVV10", "starting_structure": "a calculated one from the Alexandria database"}, "ground_state": {"method": "r²SCAN+rVV10", "program": "dft", "energy_above_hull_meV_per_atom": 77, "magnetic_order": "none"}, "notes_on_the_results": {"notes": ["This run failed a check, so its figures are only in these notes, as calculated, and aren't given as values. The clamped permittivity, which follows the same vibrations, rests on a polar vibration so soft, at 21 cm⁻¹, that a small error in the forces would change it by more than a fifth. That vibration's kinetic energy is 74% Te, 14% Cd and 12% Mg. The polar vibrations' springs are so weak, above all that of the one at 21 cm⁻¹, that an error of 0.06 eV/Å² in the force constants could change the result by more than a quarter.", "The electrons' response keeps r²SCAN's own gap, which is about 1.6 eV on its k-mesh, though a mesh can miss the band edges. The cell is clamped, as above its acoustic resonances, so the part that a piezoelectric strain adds is left out.", "r in pm/V, with its electrons' and its ions' parts in brackets, and x along a and z along c: r₅₁ = −17.2 (+0.50, −17.7), r₃₃ = −8.74 (−2.82, −5.92), r₂₂ = −5.20 (−0.72, −4.48), r₁₃ = −1.76 (+0.56, −2.31), and symmetry gives the rest.", "The largest coefficient for any polarisation of the light and direction of the field is 20.5 pm/V, for light polarised along [1 −1 1] and a field at θ = 76° from z and φ = −30° from x. The clamped permittivity along that field is 33.7.", "Of that coefficient, taken as positive, the electrons give +0.14 pm/V and the ions +20.4. The ions' largest part comes from the vibration at 21 cm⁻¹ (+18.0 pm/V, with its kinetic energy 74% on Te, 14% on Cd and 12% on Mg). An assumed error of 0.06 eV/Å² in the force constants could change the largest r by about 8.01 pm/V.", "The electrons' refractive index n at low frequency is 2.729 for light polarised across c and 2.874 along it. A field E changes the refractive index n by −n³rE/2.", "The product n³r reaches 448 pm/V, for about the same light and field as r.", "The ratio of n³r to the clamped permittivity along the field reaches 16.1 pm/V, for light polarised at θ = 36° from z and φ = −30° from x, and a field at θ = 31° from z and φ = −30° from x. There n is 2.822, the clamped permittivity is 20.4, and r is 14.7 pm/V, of which the electrons give +1.32 pm/V and the ions +13.3. The ions' largest parts come from the vibrations at 21 cm⁻¹ (+8.73 pm/V, with its kinetic energy 74% on Te, 14% on Cd and 12% on Mg) and 103 cm⁻¹ (+3.50 pm/V, with 78% on Te and 14% on Cd). An assumed error of 0.06 eV/Å² in the force constants could change the r in the largest n³r over the permittivity by about 3.94 pm/V.", "The remaining notes are on the crystal's structure and ground state.", "In a separate calculation of its elastic constants at 0 K, a strain lowered the structure's energy, so it came out mechanically unstable. These values are for it undistorted.", "Another structure of this formula, one from the Materials Project in space group R3m, lies 75 meV per atom below the crystal."]}, "run_times": {"this_property": ["r²SCAN DFPT Raman tensors and χ⁽²⁾ with their ground state (4 atoms, 75 k-points, 600-point k-mesh for the density and further k-points of its own for the field's response): 92 s on 16 vCPUs (AMD EPYC).", "r²SCAN+rVV10 finite-difference Γ-point phonons with their ground state (4 atoms, 144 k-points): 17 s on 16 vCPUs (AMD EPYC).", "r²SCAN DFPT permittivity and Born charges with their ground state (4 atoms, 144 k-points, 405-point k-mesh for the density and further k-points of its own for the field's response): 74 s on 4 vCPUs (Intel Xeon).", "Together these used 34 vCPU-minutes."]}}